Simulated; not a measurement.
{"formula": "BaRh2IrGa4", "space_group": "R-3m", "property": "optical response and colour of a metal", "method": {"name": "r²SCAN", "program": "dft", "known_error": "In our tests on 21 metals, its reflectance near 633 nm missed the measured one by 4 percentage points in the median, but by 19 to 28 in copper, TiN and AuAl₂, and in an earlier test by 38 in VN."}, "notes": ["The spectrum is that of independent particles, without local fields or spin–orbit coupling. The free electrons' damping isn't calculated, but taken as 0.1 eV. The transitions between bands are smeared by 0.1 eV, and their lifetimes, which would smooth peaks and dips, are left out.", "A reflectance is a flat surface's at normal incidence, and the colour is that of its mirror reflection in daylight. They and ε are means over polarisations. The film is free-standing and has that mean ε, and the sunlight is AM1.5G. The sphere is far smaller than the wavelength, and a value for a range is a mean over photon energy. The dip is the lowest clear local minimum from 390 to 750 nm, and its place is only rough.", "The lowest plasmon is taken as the first energy at which ε₁ rises through zero with an ε₂ under 2, or under 5 if that zero is sharp. The strongest peak of energy loss can lie far higher. Over 8 eV ε₁ often grazes zero, so the plasmon can be many eV wide, and another zero could have counted. Its energy hasn't been tested against measurement."], "structure": {"cell": {"a": 4.222, "c": 29.252}, "sites": [["Ba", "3a", 0, 0, 0], ["Rh", "6c", 0, 0, 0.2257], ["Ir", "3b", 0, 0, 0.5], ["Ga", "6c", 0, 0, 0.1345], ["Ga", "6c", 0, 0, 0.4125]], "relaxed_in": "r²SCAN", "starting_structure": "a calculated one from the Alexandria database"}, "values": {"unscreened_plasma_energy_of_free_electrons_eV": 3.96, "least_unscreened_plasma_energy_over_polarisations_eV": 1.49, "polarisation_of_plasmon_and_onset": "across c", "lowest_plasmon_eV": 12.7, "interband_onset_eV": null, "reflectance_percent": {"450 nm": 41, "550 nm": 50, "633 nm": 46, "650 nm": 45}, "permittivity_at_633_nm": {"ε1": 2.7, "ε2": 15}, "dip_in_reflectance": {"wavelength_nm": 400, "reflectance_percent": 40}, "interband_ε2": {"0.5 eV": 22, "0.75 eV": 39, "1 eV": 34, "1.25 eV": 19, "1.5 eV": 14, "2 eV": 15, "3 eV": 9.6, "5 eV": 5.9}, "colour_CIELAB": {"L*": 75, "a*": -5, "b*": 8, "C*": 9}, "sunlight_absorbed_by_an_opaque_piece_percent": 47, "daylight_through_a_10_nm_film_percent": 31, "width_of_hyperbolic_range_eV": 0.0, "absorption_of_a_small_sphere_in_water_um2_per_um3": {"400 to 700 nm": 19, "700 to 1350 nm": 7.1}, "mean_interband_ε2_from_800_to_2500_nm": 27}, "ground_state": {"method": "r²SCAN", "program": "dft", "energy_above_hull_meV_per_atom": 94, "magnetic_order": "none"}, "notes_on_the_results": {"notes": ["The free electrons' plasma energy is 3.96 eV (4.7 across c and 1.5 along c). The plasmon is given for light polarised across c, where the crystal conducts best. That polarisation's ε₁ first rises through zero at 1.80 eV, but with an ε₂ of 14 that is too damped to count as a plasmon. The lowest zero that is sharp, or has little loss, is the plasmon at 12.70 eV.", "Up to 8 eV, the mean ε₂ of the transitions between bands has local peaks of 38 at 0.8 eV and 7.2 at 7.4 eV. For light polarised across c, the ε₂ of the transitions between bands is already over 1 at 0.3 eV, the lowest energy that is looked at, so no onset is given. A clear window, in which it stays under 1 just above the plasmon, is looked for only where the plasmon lies under 5 eV.", "At 633 nm, depending on the polarisation, it reflects 49% across c and 40% along c, a contrast of 9 points.", "Between 0.5 and 5 eV, a small sphere of it in water absorbs with its most prominent peak at 4.72 eV, where its cross-section for each volume is 54 μm² per μm³ and ε is 0.41 + 5.9i for the polarisation that absorbs most. The sphere's plasmon needs ε₁ near −3.5 and a small ε₂.", "From 0.3 eV, the lowest energy that is looked at, to 1.79 eV, ε₁ is negative for one polarisation and positive for another, and that is the widest of several such stretches. But to count as hyperbolic it has to be larger in size than ε₂ in both, and no such range is 0.05 eV wide. Within that stretch it comes nearest at 0.51 eV, where ε is −43 + 41i across c and 19 + 19i along c."]}, "run_times": {"this_property": ["r²SCAN single point with independent-particle optics (8 atoms, 400 k-points, 123 bands, k·p interpolation between the k-points): 67 s on 4 vCPUs (Intel Xeon)."]}}